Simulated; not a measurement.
{"formula": "K4(O2)F6", "space_group": "P-1", "property": "effective masses", "method": {"name": "r²SCAN without spin–orbit coupling or phonons, as the bare bands' conductivity masses, averaged over each edge's carriers at 300 K", "program": "The DFT code and BoltzTraP2 26.3.1"}, "notes": ["A carrier's mass is the harmonic mean over directions.", "The distance to the next band is the least at one k-point, among the states within 0.1 eV of the edge.", "A density-of-states mass gives the effective density of states at 300 K, and can lie under the conductivity mass where a band isn't parabolic.", "Values are capped at 50 mₑ. A heavier mass is only rough, and the interpolation's noise can make it far too light.", "Coordinates of k are in the reciprocal axes of the conventional cell."], "caution": "Some of these results are doubtful; see the notes after them.", "structure": {"cell": {"a": 5.297, "b": 6.518, "c": 8.037, "alpha": 65.9, "beta": 90.21, "gamma": 68.06}, "sites": [["K", "2i", 0.0512, 0.415, 0.2566], ["K", "2i", 0.3309, 0.8699, 0.9187], ["O", "2i", 0.474, 0.5788, 0.4278], ["F", "2i", 0.1396, 0.1842, 0.0537], ["F", "2i", 0.2554, 0.2698, 0.6138], ["F", "2i", 0.4597, 0.5538, 0.7652]], "relaxed_in": "r²SCAN", "starting_structure": "a calculated one from the Alexandria database"}, "values": {"electron_mass_mₑ": 18, "electron_masses_by_direction_mₑ": {"along a": 7.5, "at 3° from c": 36, "at 3° from the normal to the ac plane": "over 50"}, "electron_density_of_states_mass_mₑ": 16, "effective_density_of_conduction_states_at_300_K_per_cm3": 1.6e+21, "conduction_bottom_at": "zone-boundary point k = (0.5, 0, 0)", "distance_to_the_next_conduction_band_eV": 0.58, "hole_mass_mₑ": 18, "hole_masses_by_direction_mₑ": {"at 2° from a": 6.8, "at 20° from b": "over 50", "normal to the ab plane": "over 50"}, "hole_density_of_states_mass_mₑ": 25, "effective_density_of_valence_states_at_300_K_per_cm3": 3.1e+21, "valence_top_at": "zone-boundary point k = (0, 0.5, 0.5)", "distance_to_the_next_valence_band_eV": 0.0}, "ground_state": {"method": "r²SCAN", "program": "dft", "energy_above_hull_meV_per_atom": 72, "magnetic_order": "none"}, "notes_on_the_results": {"notes": ["Electrons, whose edge lies at the zone-boundary point k = (0.5, 0, 0): 7.55 mₑ along a, 35.5 at 3° from c and 570 at 3° from the normal to the ac plane, with a harmonic mean of 18.5. Their density-of-states mass, with all bands and valleys, is 15.7 mₑ. At the edge's own wavevector, the next band lies 0.61 eV higher. Among the states within 0.1 eV of the edge, that vertical distance falls to about 0.58 eV.", "Holes, whose edge lies at the zone-boundary point k = (0, 0.5, 0.5): 6.84 mₑ at 2° from a, 62 at 20° from b and 1700 normal to the ab plane, with a harmonic mean of 18.4. Their density-of-states mass, with all bands and valleys, is 24.9 mₑ. At the edge's own wavevector, the next band lies 0.04 eV lower. Among the states within 0.1 eV of the edge, that vertical distance falls to zero.", "The gap of these bands, 0.44 eV, is well under HSE06's with spin–orbit coupling, 1.42, so their edges may be other states than the real ones, or have other shapes.", "The remaining notes are on the crystal's structure and ground state.", "In r²SCAN, a gap as narrow as this crystal's is often half the real one, or less."], "on_the_method": {"known_error": "We have no test on bands as narrow as its electrons' and holes', whose masses depend strongly on the functional, and whose real carriers often hop as small polarons."}}, "run_times": {"this_property": ["r²SCAN single point with band energies, 4 runs (12 atoms, 100 k-points): from 5 s (bands at 122 k-points) to 24 s (bands at 307 k-points) on 16 vCPUs, summing to 50 s.", "BoltzTraP2, band interpolation and Boltzmann transport (12 atoms, 7 bands, 389 irreducible k-points): 6 s on 4 vCPUs (AMD EPYC).", "Together these used 14 vCPU-minutes."]}}